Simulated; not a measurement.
{"formula": "NpIr2Si2", "space_group": "P4/nmm", "property": "Bader charges", "method": {"name": "r²SCAN, with Bader's analysis of the density", "program": "our DFT code", "known_error": "In our tests on over 100 crystals, our DFT code's and VASP's mean charges of an element differed by 0.01 e in the median, and by about 0.3 e at most, in perchlorates, where our DFT code's match a calculation with all the electrons."}, "notes": ["Sites are numbered by element in the order of the structure's list, and are given only where an element's atoms differ by 0.05 e or more.", "A Bader charge is not an oxidation state: in a salt it's usually smaller, and in an alloy it also counts how the atoms share the space.", "Our own script averages the atoms' charges, and gives any maximum of the density on a bond between two like atoms of a non-metal or metalloid to those atoms.", "Electrons between the atoms, as in an electride, count as an atom's unless the density has a maximum there.", "The values leave out spin–orbit coupling.", "The remaining notes are on the crystal's structure and ground state.", "A real form can lie above another if it is made at high pressure or temperature. DFT can also misrank two forms, as r²SCAN puts rutile above anatase, and hcp Co above bcc.", "A partly filled 5f shell has several states in r²SCAN, and a calculation can end in one that is up to 0.1 eV per atom above the lowest, with another gap and another ranking of the magnetic orders. In our tests, r²SCAN's volumes for metals with moments on uranium, plutonium or americium ran from 6% too small to 15% too large.", "The ground state's moments on neptunium are the spins alone, without the orbital moments that spin–orbit coupling brings. The real moments on neptunium, and their order, may be quite different, and in many such metals they vanish.", "DFT can miss strong correlation in the 5f bands of neptunium, so the real states at the Fermi level may be quite different.", "r²SCAN can give a metal moments that are too large, or that the real one lacks, and can choose the wrong order."], "caution": "The crystal's structure or ground state is in some doubt; see the notes after the results.", "values": {"mean_charges_e": {"Np": 1.63, "Ir": -1.83, "Si": 1.02}, "charges_of_unlike_sites_e": {"Ir1": -1.42, "Ir2": -2.25}, "mean_basin_volumes_Å3": {"Np": 19.2, "Ir": 22.2, "Si": 10.4}}, "structure": {"origin_choice": 2, "cell": {"a": 4.143, "c": 9.844}, "sites": [["Np", "2c", 0.25, 0.25, 0.2563], ["Ir", "2a", 0.75, 0.25, 0], ["Ir", "2c", 0.25, 0.25, 0.6277], ["Si", "2b", 0.75, 0.25, 0.5], ["Si", "2c", 0.25, 0.25, 0.8699]], "relaxed_in": "r²SCAN", "starting_structure": "a calculated one from the Materials Project"}, "ground_state": {"method": "r²SCAN", "program": "our DFT code", "energy_above_hull_meV_per_atom": 10, "magnetic_order": "antiferromagnetic"}, "notes_on_the_results": {"notes": ["The remaining notes are on the crystal's structure and ground state.", "The crystal lies 10 meV per atom above another structure of this formula, one built by analogy with a form of UIr₂Si₂, in space group I4/mmm.", "In its magnetic order, a distortion strains the crystal by up to 1.1% and shifts atoms by up to 0.02 Å, which is averaged out in the structure that is given."]}, "run_times": {"this_property": ["Our DFT code, r²SCAN single point with Bader charges (20 atoms, 252 k-points, spin-polarised): 8.6 min on 16 vCPUs (AMD EPYC)."]}}